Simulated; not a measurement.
{"material": "amorphous Sb₂₇Si₁₉Se₅₄", "nominal_atomic_percent": {"Sb": 27.0, "Se": 54.0, "Si": 19.0}, "how_its_cells_were_made": "A learned potential (a NEP) cooled 6 melts of about 100 atoms (starting temperature 1200 K) at 0.7 K/ps, under 0.3 GPa, and another, PET-MAD, annealed them. VASP, in r²SCAN+rVV10 without spin, then relaxed each glass's atoms and volume at 0 K. The melts were cooled under a load, which was chosen to bring six trial glasses near their measured densities. So fast a quench leaves more disorder than a real glass has, and the composition may really crystallise or unmix.", "cells": 6, "density": {"method": "The volume that VASP's r²SCAN+rVV10 gave after the learned potential's quench.", "known_error": "It was about 4% under the measured density in 32 chalcogenide glasses and films.", "g_per_cm3": 4.28}, "thermal_conductivity": {"method": "Calculated by the harmonic theory of Allen and Feldman, in r²SCAN+rVV10 without spin, by our plane-wave PAW DFT code. That relaxed each cell's atoms again at its volume, to 0.003 eV/Å, and found its force constants by perturbation theory, at 300 eV and Γ. They were interpolated to 4×4×4 wavevectors, with the long-ranged forces of the Born charges. Those forces are left out in cells 1, 3 and 5, where the filled and empty levels at that k-point, which may be a defect's, lie within 0.5 eV, and the levels there are smeared by 0.05 eV. A mode's diffusivity sums its couplings to the others by the heat flux, and we gave that sum's delta function a Gaussian's standard deviation of 0.41 to 0.44 meV, which is four spacings of the lower half of the modes. The modes have Bose–Einstein statistics, and the structure is frozen at every temperature. Anharmonicity, the long free paths of sound waves, any electrons' heat and a film's interfaces are left out.", "known_error": "It usually reads low, and it failed its check on changes. For about 35 chalcogenide glasses and films at room temperature, it gave a median of about 0.75 of the measured value, and 0.6 to 1.15 for eight in ten. Most bulk selenides read about 0.7, as did Ge₂Sb₂Te₅, the best-measured film, while one laboratory's films and two Te-rich glasses mostly read high. It followed the changes among bulk Ge–Ga–Se glasses, but among like tellurides it did worse than assuming none. Other temperatures are unchecked, and many such glasses soften or crystallise below 600 K.", "numerical_tests": "In tests on about ten chalcogenide cells, another k-point moved the value at 300 K by up to 4%, and the recommended 500 eV by about 1% at most. Leaving out the Born charges' forces lowered it by 2 to 6%. VASP's force constants, with our own sum, gave 7% more in one cell. Twice the atoms moved GeSe₂'s by −1 ± 3%.", "cautions": ["Some of these results are doubtful; see the notes after them."], "at_300_k_w_per_m_k": 0.126, "its_standard_error_over_the_cells": 0.004, "by_cell_at_300_k_w_per_m_k": {"1": 0.119, "2": 0.14, "3": 0.129, "4": 0.128, "5": 0.126, "6": 0.113}, "thermal_diffusivity_at_300_k_mm2_per_s": 0.103, "by_temperature_w_per_m_k": {"100 K": 0.113, "150 K": 0.12, "200 K": 0.123, "250 K": 0.125, "300 K": 0.126, "400 K": 0.127, "500 K": 0.128, "600 K": 0.128}, "notes_on_the_results": {"cautions": ["In cells 2 and 4, some interpolated modes away from Γ are imaginary, and are left out."]}}, "minimum_thermal_conductivity": {"method": "Cahill and Pohl's formula, for comparison, with the speeds of sound from Voigt's averages of VASP's r²SCAN+rVV10 elastic constants. For those a learned potential proposed how the ions follow a strain.", "known_error": "It reads high. For about 35 chalcogenides, the value at 300 K was a median 1.3 times the measured one, and 1.1 to 2.1 for eight in ten. Such cells' Young's moduli average about 14% under the measured ones, so the speeds are probably a little low.", "longitudinal_and_transverse_speeds_km_per_s": [2.2, 1.18], "at_300_k_w_per_m_k": 0.25, "at_high_temperature_w_per_m_k": 0.25}, "thermodynamics": {"method": "Our harmonic sums over the same r²SCAN+rVV10 modes of our DFT code, at constant volume.", "known_error": "They weren't checked against measurements. They leave out anharmonicity, expansion, the glass transition and the configurational entropy.", "heat_capacity_j_per_g_k": {"100 K": 0.202, "150 K": 0.241, "200 K": 0.263, "250 K": 0.276, "300 K": 0.285, "400 K": 0.294, "500 K": 0.299, "600 K": 0.302}, "vibrational_entropy_at_300_k_j_per_k_and_mole_of_atoms": 39.6, "zero_point_energy_mev_per_atom": 31.4}, "vibrations": {"method": "Our sums over the same harmonic r²SCAN+rVV10 modes and Allen–Feldman diffusivities of our DFT code, with the cells pooled. A participation ratio is 1 where all atoms share a mode's energy equally.", "known_error": "They weren't checked against measurements. In four cells of various glasses, VASP's wavenumbers agreed within about 5 cm⁻¹ (root mean square). So small a cell describes the lowest band poorly, and overstates a localised mode's participation ratio.", "columns": ["per cent of the modes", "their mean diffusivity in mm²/s", "per cent of the conductivity at 300 K", "their mean participation ratio at Γ", "per cent of the infrared intensity at Γ, by the Born charges of cells 2, 4 and 6"], "by_wavenumber_per_cm": {"0 to 50": [15.9, 0.288, 47.9, 0.41, 1.0], "50 to 100": [24.0, 0.138, 34.3, 0.38, 4.6], "100 to 150": [16.1, 0.054, 8.8, 0.25, 5.5], "150 to 200": [14.2, 0.026, 3.7, 0.13, 11.5], "200 to 250": [10.9, 0.018, 1.9, 0.11, 6.3], "250 to 300": [0.2, 0.007, 0.0, 0.04, 1.0], "300 to 350": [2.4, 0.002, 0.0, 0.03, 3.1], "350 to 400": [4.6, 0.028, 1.0, 0.06, 31.2], "400 to 450": [7.2, 0.031, 1.7, 0.07, 22.2], "450 to 500": [4.2, 0.022, 0.6, 0.06, 12.1], "500 to 550": [0.3, 0.003, 0.0, 0.02, 1.5]}}, "dielectric_response": {"method": "Perturbation theory in r²SCAN+rVV10 by our DFT code, on one shifted k-point, with the ions' part from the harmonic modes at Γ. One soft mode can dominate that part in a cell, so these are medians over cells 2, 4 and 6.", "known_error": "These weren't checked against measurements, and defect levels in a quenched cell's gap can inflate them. In 99 chalcogenide cells the electronic constant was a median 6% above that of a method in VASP, and the static one 9%.", "electronic_dielectric_constant": 7.43, "static_dielectric_constant": 13.5, "mean_born_charges_e": {"Sb": 1.27, "Se": -1.48, "Si": 2.32}}, "run_times": ["r²SCAN+rVV10 relaxation, perturbation theory and Allen–Feldman sums in our DFT code, 3 runs (98 atoms): 811 to 949 s each on 16 vCPUs (AMD EPYC).", "r²SCAN+rVV10 relaxation, perturbation theory with a field and Allen–Feldman sums in our DFT code, 3 runs (102 atoms): 1,039 to 1,139 s each on 16 vCPUs (AMD EPYC)."]}